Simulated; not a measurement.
{"formula": "BiGaO3", "space_group": "Pcca", "property": "elastic stiffness", "method": {"name": "r²SCAN, from the stresses under strains of about 1% with the atoms relaxed, at 0 K", "program": "dft", "known_error": "In our tests of r²SCAN on semiconductors and insulators without moments, the bulk modulus was typically 6% from the measured one (167 crystals), and the shear modulus 4%, mostly too high (57)."}, "notes": ["The constants are the independent ones, in Voigt's notation, with x along a and y in the plane of a and b.", "The first three moduli are a polycrystal's, as Hill's means of Reuss's and Voigt's bounds, and they give the sound speeds and the Debye temperature. The hydrostatic bulk modulus is a single crystal's, in the limit of zero pressure. The minimum conductivity is Cahill's estimate of what vibrations alone would carry in the same solid fully disordered, at high temperature, and isn't the crystal's.", "An elastically stable crystal can still have unstable vibrations.", "The values leave out spin–orbit coupling.", "The remaining notes are on the crystal's structure and ground state.", "The measured crystal that matches it was made under high pressure, and may be only metastable at normal pressure.", "With spin–orbit coupling a gap in r²SCAN is usually too narrow, so it needn't be nearer the real one than the gap without."], "caution": "The crystal's structure or ground state is in some doubt; see the notes after the results.", "structure": {"cell": {"a": 5.432, "b": 5.141, "c": 9.967}, "sites": [["Bi", "4d", 0.25, 0, 0.1106], ["Ga", "4e", 0.25, 0.5, 0.3574], ["O", "4c", 0, 0.3625, 0.25], ["O", "8f", 0.0972, 0.2311, 0.9479]], "relaxed_in": "r²SCAN", "starting_structure": "a measured one from the Crystallography Open Database"}, "values": {"bulk_modulus_GPa": 93.7, "shear_modulus_GPa": 43.8, "young_modulus_GPa": 114, "poisson_ratio": 0.3, "elastically_stable": true, "elastic_constants_GPa": {"C11": 178, "C12": 75.0, "C13": 47.6, "C22": 189, "C23": 83.5, "C33": 109, "C44": 51.0, "C55": 30.6, "C66": 59.3}, "density_g_per_cm3": 7.8, "hydrostatic_bulk_modulus_GPa": 88.8, "bulk_modulus_bounds_GPa": [88.8, 98.7], "shear_modulus_bounds_GPa": [41.4, 46.2], "universal_anisotropy_index": 0.69, "bulk_over_shear_modulus": 2.14, "young_moduli_along_x_y_z_GPa": [145, 116, 70.8], "linear_compressibilities_along_x_y_z_per_TPa": [3.39, 0.83, 7.05], "longitudinal_sound_speed_km_per_s": 4.42, "transverse_sound_speed_km_per_s": 2.37, "mean_sound_speed_km_per_s": 2.65, "debye_temperature_K": 327, "minimum_lattice_thermal_conductivity_W_per_m_K": 0.88}, "ground_state": {"method": "r²SCAN", "program": "dft", "energy_above_hull_meV_per_atom": 16, "magnetic_order": "none"}, "notes_on_the_results": {"notes": ["The remaining notes are on the crystal's structure and ground state.", "Only estimates put some other structures of this formula higher, so one may still be lower. They rest partly on a stored DFT result in the DFT code's r²SCAN+rVV10, shifted by a fit to the scale of the DFT code's r²SCAN, and partly on a structure that a learned potential relaxed, and DFT didn't.", "Without spin–orbit coupling, a wide gap in r²SCAN of an oxide of Bi is typically within about 10% of the measured edge of absorption."]}, "run_times": {"this_property": ["r²SCAN relaxation in a fixed cell for the elastic constants, 7 runs (20 atoms, 64 k-points): from 23 s (2 steps) to 60 s (7 steps) on 16 vCPUs, summing to 4.2 min."]}}